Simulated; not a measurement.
{"material": "amorphous B₀.₈P₀.₂O₁.₇ on monolayer WS₂", "family": "amorphous insulators on monolayer channels", "design": {"channel": "WS2", "host": "B", "guest": "P", "share": 0.2, "nitrogen": 0}, "what": "one periodic stack of amorphous B₀.₈P₀.₂O₁.₇ and monolayer WS₂, with two interfaces", "formula": "W12B40H8O89P10S24", "method": "A stack is periodic, with one perfect trigonal prismatic sheet of 12 formula units between the two faces of a film of the insulator. The film was melted and quenched alone by the learned potential PET-MAD, with every mass set to 25 u, and four hydrogens on each face, which extra anions balance (two H₂O in an oxide). Restraints kept it within 21 Å, the anions apart, and each hydrogen on an anion near its face. That potential, with D3's dispersion, laid the sheet on the film and set the stack's height. Then r²SCAN+rVV10 relaxed its atoms for up to about eight steps at Γ, and r²SCAN at one other k-point lined up the sheet and the film's middle by the potentials at their atoms. The insulator's edges are medians over 6 cells of the glass alone, which PET-MAD quenched and r²SCAN relaxed. They are from PBE0 with 1/ε∞ of exact exchange, in one snapshot of PET-MAD's zero-point and 300 K vibrations. The sheet is cut from the 2H crystal, as r²SCAN+rVV10 relaxes that. Its edges are the free sheet's in HSE06, each moved as spin–orbit coupling moves r²SCAN's. The code is our DFT code, but for the crystal, the spin–orbit shifts and the glass's ε∞, which are VASP's.", "check_against_measurements": {"summary": "This method failed its check, against 20 barriers for holes by photoemission on MoS₂ and WS₂ of one or more layers. A change of insulator was 1.31 eV off (root mean square), where 0.5 was allowed and predicting no change gives 1.28. The values were 1.0 eV off, and the worst, one each of TiO₂ and ZnO, 2.5 eV. Three changes of channel on silica were 0.95 eV off, against 0.57. Six conduction edges by internal photoemission were from 0.4 eV too low to 1.4 eV too high. These figures are from before hydrogen was tethered to the anions in the melt. The channel's gap, which the barrier for electrons subtracts, is unchecked, as are the density, the permittivity and the bonds.", "properties": {}}, "caveats": ["The barriers rest on the dipoles of the film's faces, which the potential and the assumed amount of hydrogen set, and the standard errors leave that out. The potential feels no long-range field, and nothing keeps a film unpolarised. So a stack's barriers are for the film's middle, between faces whose own can differ by 2 eV. An insulator that is grown on a sheet may meet it quite differently, and its screening of the sheet's gap isn't included.", "A stack has a gap if r²SCAN gives it over 0.3 eV at its one k-point. The others are averaged in, and the mean is unsound if they are the majority.", "By our own rule, a cell is partly crystallised if its cations' strongest Bragg peak is over half a perfect crystal's. Glassy ones have 0.15 to 0.4 of it, and some lie between.", "The hybrid's gaps of these glasses can miss those of real films by about 2 eV either way. Silica's is 9.9 eV against a measured 8.9 (Afanas'ev and Stesmans, 2000).", "The quick quench leaves defects in some films, such as molecules of water, or silicon with under four anions."], "this_stack": {"electron_barrier_ev": 2.483, "hole_barrier_ev": 5.427, "r2scan_gap_at_one_k_point_ev": 2.492}, "mean_of_all_stacks": {"electron_barrier_ev": 3.756, "hole_barrier_ev": 4.152, "percent_with_a_gap": 62.5}, "partly_crystallised": false, "strongest_bragg_peak_of_the_cations": 0.183, "closest_pair_across_without_hydrogen": {"atoms": "S–O", "angstrom": 3.08}, "hydrogens_on_no_anion": 0, "oxygens_with_two_or_more_hydrogens": 1, "quench_ps": 15.3, "structure_from_learned_potential": {"lattice_angstrom": [[10.97, 0.0, 0.0], [-5.485, 9.5, 0.0], [0.0, 0.0, 27.516]], "sites_fractional": [["W", 0.1681, 0.6673, 0.0602], ["S", 0.8339, 0.3335, 0.0037], ["S", 0.8354, 0.3347, 0.1172], ["W", 0.3341, 0.0009, 0.0606], ["S", 0.0008, 0.6673, 0.0033], ["S", 0.0017, 0.6681, 0.1163], ["W", 0.1675, 0.1672, 0.0606], ["S", 0.8338, 0.8338, 0.0036], ["S", 0.8346, 0.8346, 0.1163], ["W", 0.3341, 0.5012, 0.0611], ["S", 0.0012, 0.1673, 0.0034], ["S", 0.0002, 0.1671, 0.1165], ["W", 0.5007, 0.8343, 0.061], ["S", 0.1682, 0.5005, 0.0037], ["S", 0.1662, 0.5004, 0.1174], ["W", 0.5011, 0.3343, 0.061], ["S", 0.1678, 0.0014, 0.0036], ["S", 0.1664, 0.0003, 0.1171], ["W", 0.6672, 0.6673, 0.0603], ["S", 0.3347, 0.3348, 0.0042], ["S", 0.3332, 0.3336, 0.1177], ["W", 0.834, 0.0009, 0.0601], ["S", 0.5002, 0.6676, 0.0044], ["S", 0.502, 0.6682, 0.1178], ["W", 0.6672, 0.1673, 0.0609], ["S", 0.335, 0.8347, 0.0038], ["S", 0.3331, 0.834, 0.1175], ["W", 0.8346, 0.5005, 0.0602], ["S", 0.5011, 0.1681, 0.0041], ["S", 0.5005, 0.1676, 0.1178], ["W", 0.0014, 0.8343, 0.0601], ["S", 0.6674, 0.5008, 0.0039], ["S", 0.6695, 0.5024, 0.1172], ["W", 0.0011, 0.3341, 0.0603], ["S", 0.6666, 0.0006, 0.0041], ["S", 0.6691, 0.0015, 0.1175], ["B", 0.1085, 0.3252, 0.5389], ["B", 0.3136, 0.2763, 0.6657], ["O", 0.2129, 0.1405, 0.3072], ["O", 0.2661, 0.8821, 0.4104], ["B", 0.9724, 0.8314, 0.382], ["B", 0.6083, 0.1055, 0.6712], ["B", 0.6458, 0.4442, 0.6032], ["O", 0.4271, 0.4285, 0.5268], ["B", 0.5736, 0.6213, 0.4424], ["O", 0.8681, 0.7605, 0.7875], ["B", 0.3675, 0.0205, 0.695], ["B", 0.311, 0.6626, 0.6613], ["O", 0.9259, 0.7831, 0.5396], ["O", 0.2227, 0.6654, 0.6278], ["O", 0.0385, 0.4199, 0.4284], ["O", 0.4673, 0.5073, 0.4202], ["O", 0.4058, 0.2081, 0.5104], ["O", 0.6123, 0.2639, 0.3761], ["B", 0.1991, 0.0267, 0.636], ["O", 0.6617, 0.817, 0.8316], ["O", 0.6323, 0.3181, 0.7312], ["O", 0.6328, 0.5611, 0.6102], ["B", 0.5957, 0.4376, 0.2827], ["P", 0.5224, 0.7581, 0.5957], ["O", 0.6422, 0.6014, 0.7525], ["P", 0.133, 0.3725, 0.2611], ["O", 0.4998, 0.7988, 0.745], ["O", 0.5747, 0.7457, 0.4446], ["B", 0.5959, 0.6787, 0.8516], ["O", 0.8747, 0.572, 0.4611], ["O", 0.5295, 0.5541, 0.831], ["O", 0.2781, 0.6552, 0.7989], ["O", 0.7032, 0.4481, 0.3113], ["B", 0.23, 0.8619, 0.4585], ["O", 0.095, 0.9579, 0.6017], ["P", 0.9827, 0.8023, 0.5886], ["O", 0.87, 0.4139, 0.3639], ["B", 0.9382, 0.9699, 0.32], ["O", 0.983, 0.8423, 0.8952], ["O", 0.946, 0.7721, 0.2145], ["B", 0.2527, 0.7735, 0.3816], ["B", 0.9808, 0.7078, 0.4564], ["B", 0.4697, 0.3342, 0.5351], ["B", 0.8993, 0.8966, 0.7839], ["O", 0.0554, 0.7142, 0.5995], ["O", 0.7566, 0.0843, 0.5579], ["O", 0.215, 0.7647, 0.3338], ["O", 0.8338, 0.325, 0.5765], ["O", 0.7268, 0.198, 0.6468], ["O", 0.3918, 0.7811, 0.4724], ["O", 0.729, 0.4139, 0.6307], ["B", 0.733, 0.523, 0.4572], ["O", 0.6221, 0.5511, 0.2558], ["O", 0.5686, 0.3505, 0.5679], ["O", 0.8635, 0.7563, 0.6289], ["O", 0.9692, 0.9921, 0.8189], ["B", 0.9596, 0.2057, 0.3316], ["O", 0.1847, 0.5309, 0.2529], ["P", 0.9009, 0.3278, 0.4042], ["O", 0.2281, 0.3302, 0.6821], ["O", 0.7252, 0.2291, 0.2989], ["O", 0.4593, 0.3645, 0.7764], ["O", 0.2622, 0.173, 0.6332], ["O", 0.9297, 0.0868, 0.3086], ["O", 0.2714, 0.6683, 0.3996], ["B", 0.9704, 0.4511, 0.6916], ["B", 0.9435, 0.072, 0.7213], ["O", 0.0549, 0.3359, 0.3119], ["B", 0.7245, 0.6995, 0.6153], ["B", 0.6197, 0.0034, 0.5394], ["O", 0.9739, 0.1125, 0.6708], ["P", 0.4501, 0.098, 0.4965], ["O", 0.9665, 0.8072, 0.4304], ["O", 0.8678, 0.381, 0.7241], ["O", 0.5275, 0.891, 0.5798], ["O", 0.6754, 0.7918, 0.6068], ["O", 0.1119, 0.7431, 0.4739], ["B", 0.7723, 0.4191, 0.7397], ["O", 0.2302, 0.4277, 0.5628], ["O", 0.2158, 0.3533, 0.4131], ["B", 0.5327, 0.8221, 0.472], ["O", 0.4648, 0.3143, 0.2807], ["B", 0.3486, 0.4126, 0.3975], ["B", 0.0934, 0.6515, 0.6342], ["B", 0.772, 0.6353, 0.7669], ["B", 0.6392, 0.2678, 0.429], ["O", 0.6211, 0.0165, 0.7038], ["O", 0.5216, 0.1341, 0.4472], ["O", 0.4041, 0.5412, 0.7562], ["O", 0.2332, 0.962, 0.6697], ["B", 0.0852, 0.7383, 0.3192], ["B", 0.3643, 0.4954, 0.5474], ["B", 0.9542, 0.8905, 0.2355], ["O", 0.3755, 0.1315, 0.735], ["O", 0.5397, 0.0831, 0.5355], ["O", 0.3756, 0.9127, 0.7209], ["O", 0.9238, 0.8797, 0.2837], ["O", 0.4471, 0.7041, 0.6457], ["P", 0.0697, 0.267, 0.6904], ["O", 0.0388, 0.3797, 0.6732], ["B", 0.9532, 0.6644, 0.2367], ["P", 0.3606, 0.6551, 0.7577], ["O", 0.0481, 0.6839, 0.273], ["P", 0.7196, 0.3248, 0.3343], ["O", 0.6869, 0.6177, 0.4608], ["O", 0.0216, 0.2089, 0.7437], ["O", 0.9494, 0.9369, 0.3668], ["O", 0.3034, 0.965, 0.4929], ["O", 0.4524, 0.6405, 0.5577], ["O", 0.4837, 0.0991, 0.6626], ["O", 0.6352, 0.7159, 0.9011], ["B", 0.3046, 0.6586, 0.4472], ["O", 0.0026, 0.5746, 0.6708], ["O", 0.0981, 0.3028, 0.4908], ["O", 0.7733, 0.2641, 0.4376], ["O", 0.2826, 0.3831, 0.2714], ["O", 0.9019, 0.2039, 0.3764], ["O", 0.8795, 0.5307, 0.2193], ["B", 0.7563, 0.308, 0.6166], ["B", 0.702, 0.8503, 0.8801], ["O", 0.4486, 0.3442, 0.6843], ["O", 0.26, 0.5367, 0.4703], ["B", 0.5126, 0.5242, 0.7795], ["O", 0.9939, 0.7475, 0.35], ["P", 0.3231, 0.2876, 0.3048], ["B", 0.8599, 0.2143, 0.5661], ["O", 0.0565, 0.2749, 0.2214], ["O", 0.6251, 0.9357, 0.4968], ["O", 0.2709, 0.6194, 0.7075], ["O", 0.8214, 0.5419, 0.7625], ["O", 0.9977, 0.2475, 0.5691], ["O", 0.6402, 0.3837, 0.4521], ["O", 0.7878, 0.9746, 0.9015], ["P", 0.4779, 0.2886, 0.7339], ["B", 0.1601, 0.4001, 0.4517], ["O", 0.8783, 0.9443, 0.7389], ["B", 0.4983, 0.9126, 0.7243], ["O", 0.3786, 0.3744, 0.3521], ["O", 0.9875, 0.0011, 0.2061], ["H", 1.0, 0.0886, 0.22], ["H", 0.8122, 0.5207, 0.1949], ["H", 0.5407, 0.5384, 0.2382], ["H", 0.1238, 0.5694, 0.2615], ["H", 0.9854, 0.9482, 0.8475], ["H", 0.9312, 0.7477, 0.8828], ["H", 0.9285, 0.8441, 0.9225], ["H", 0.8394, 0.0466, 0.8776]]}, "structure_after_r2scan": {"lattice_angstrom": [[10.97, 0.0, 0.0], [-5.485, 9.5, 0.0], [0.0, 0.0, 27.516]], "sites_fractional": [["W", 0.1559, 0.649, 0.0608], ["S", 0.8218, 0.3153, 0.0041], ["S", 0.8224, 0.3159, 0.1182], ["W", 0.3223, 0.9823, 0.0611], ["S", 0.9889, 0.6494, 0.0038], ["S", 0.9899, 0.6496, 0.1174], ["W", 0.1553, 0.149, 0.0616], ["S", 0.8216, 0.8162, 0.0044], ["S", 0.8223, 0.8162, 0.1181], ["W", 0.3219, 0.4822, 0.0617], ["S", 0.989, 0.1491, 0.0042], ["S", 0.9886, 0.15, 0.1182], ["W", 0.4888, 0.8157, 0.0616], ["S", 0.1562, 0.4822, 0.0041], ["S", 0.1549, 0.4825, 0.1183], ["W", 0.4886, 0.3155, 0.0615], ["S", 0.1559, 0.9832, 0.0042], ["S", 0.156, 0.9819, 0.1182], ["W", 0.6552, 0.6491, 0.0613], ["S", 0.3221, 0.3158, 0.0046], ["S", 0.3219, 0.3153, 0.1188], ["W", 0.8221, 0.9831, 0.0613], ["S", 0.4878, 0.6486, 0.0047], ["S", 0.489, 0.649, 0.1187], ["W", 0.6553, 0.149, 0.0614], ["S", 0.3231, 0.816, 0.0041], ["S", 0.3215, 0.8154, 0.1183], ["W", 0.8223, 0.4824, 0.0609], ["S", 0.489, 0.1495, 0.0043], ["S", 0.4886, 0.1487, 0.1184], ["W", 0.9891, 0.8162, 0.0611], ["S", 0.6548, 0.4822, 0.0043], ["S", 0.656, 0.4828, 0.1184], ["W", 0.9889, 0.3159, 0.0611], ["S", 0.6545, 0.982, 0.0046], ["S", 0.6558, 0.9828, 0.1186], ["B", 0.1087, 0.3105, 0.5458], ["B", 0.3045, 0.2912, 0.6559], ["O", 0.246, 0.1567, 0.3202], ["O", 0.2619, 0.8461, 0.4178], ["B", 0.9814, 0.8243, 0.389], ["B", 0.6037, 0.127, 0.6636], ["B", 0.6433, 0.4571, 0.5921], ["O", 0.4118, 0.4251, 0.5142], ["B", 0.5982, 0.6489, 0.4357], ["O", 0.8668, 0.7755, 0.7817], ["B", 0.3616, 0.0393, 0.6856], ["B", 0.2988, 0.6689, 0.654], ["O", 0.9082, 0.7828, 0.5355], ["O", 0.2074, 0.6665, 0.6206], ["O", 0.0456, 0.402, 0.4401], ["O", 0.4563, 0.5622, 0.4239], ["O", 0.399, 0.2042, 0.5041], ["O", 0.6375, 0.2393, 0.3738], ["B", 0.1905, 0.0431, 0.6269], ["O", 0.6642, 0.8285, 0.826], ["O", 0.6267, 0.3414, 0.7192], ["O", 0.6295, 0.5722, 0.601], ["B", 0.6271, 0.4572, 0.2979], ["P", 0.5077, 0.7563, 0.5876], ["O", 0.6397, 0.622, 0.7467], ["P", 0.1644, 0.3757, 0.2746], ["O", 0.4954, 0.8196, 0.7365], ["O", 0.6416, 0.7862, 0.446], ["B", 0.5821, 0.6902, 0.8455], ["O", 0.8737, 0.5651, 0.4657], ["O", 0.5151, 0.5671, 0.823], ["O", 0.2814, 0.6774, 0.7927], ["O", 0.7366, 0.4563, 0.3221], ["B", 0.2294, 0.8442, 0.4656], ["O", 0.0827, 0.9704, 0.5938], ["P", 0.9712, 0.8126, 0.584], ["O", 0.894, 0.4115, 0.3734], ["B", 0.9682, 0.9722, 0.3256], ["O", 0.9533, 0.8415, 0.8913], ["O", 0.9584, 0.7656, 0.2204], ["B", 0.2395, 0.7309, 0.3909], ["B", 0.9821, 0.7022, 0.4646], ["B", 0.4565, 0.3366, 0.5267], ["B", 0.8902, 0.9094, 0.7823], ["O", 0.0482, 0.7299, 0.5957], ["O", 0.7516, 0.0791, 0.5616], ["O", 0.1904, 0.712, 0.3447], ["O", 0.84, 0.3267, 0.5688], ["O", 0.7241, 0.221, 0.6406], ["O", 0.4249, 0.7641, 0.4716], ["O", 0.7384, 0.4356, 0.6157], ["B", 0.7382, 0.5147, 0.4493], ["O", 0.6524, 0.5808, 0.2792], ["O", 0.558, 0.3587, 0.5596], ["O", 0.8544, 0.7711, 0.6245], ["O", 0.9629, 0.0029, 0.8173], ["B", 0.977, 0.1997, 0.3394], ["O", 0.1994, 0.5285, 0.2643], ["P", 0.9111, 0.3146, 0.4126], ["O", 0.2149, 0.334, 0.6766], ["O", 0.7827, 0.2558, 0.2984], ["O", 0.4523, 0.3827, 0.7661], ["O", 0.2536, 0.1885, 0.623], ["O", 0.9491, 0.0836, 0.3151], ["O", 0.266, 0.6309, 0.4095], ["B", 0.9602, 0.4608, 0.6871], ["B", 0.9314, 0.0849, 0.7199], ["O", 0.0762, 0.3327, 0.3237], ["B", 0.7159, 0.7099, 0.6088], ["B", 0.6204, 0.0125, 0.5376], ["O", 0.958, 0.1197, 0.6687], ["P", 0.4533, 0.0997, 0.4948], ["O", 0.98, 0.8061, 0.4377], ["O", 0.86, 0.3943, 0.7204], ["O", 0.5124, 0.8892, 0.5708], ["O", 0.6622, 0.7978, 0.6009], ["O", 0.1105, 0.7352, 0.4852], ["B", 0.764, 0.4343, 0.7342], ["O", 0.2312, 0.4184, 0.5651], ["O", 0.2326, 0.3497, 0.4226], ["B", 0.569, 0.8406, 0.4691], ["O", 0.4976, 0.333, 0.2943], ["B", 0.3649, 0.4265, 0.4067], ["B", 0.0812, 0.6584, 0.6285], ["B", 0.7675, 0.6514, 0.7626], ["B", 0.6464, 0.2535, 0.4271], ["O", 0.6161, 0.0406, 0.6976], ["O", 0.5214, 0.126, 0.4449], ["O", 0.4022, 0.5626, 0.7464], ["O", 0.2269, 0.9801, 0.6606], ["B", 0.0692, 0.7052, 0.3279], ["B", 0.3406, 0.4965, 0.5313], ["B", 0.9791, 0.89, 0.2403], ["O", 0.3707, 0.1518, 0.7246], ["O", 0.5514, 0.1034, 0.5348], ["O", 0.369, 0.9315, 0.7119], ["O", 0.9695, 0.889, 0.2899], ["O", 0.4327, 0.7067, 0.638], ["P", 0.0582, 0.2752, 0.6862], ["O", 0.0297, 0.3899, 0.6694], ["B", 0.9496, 0.6507, 0.2427], ["P", 0.3582, 0.6754, 0.75], ["O", 0.0355, 0.6582, 0.2812], ["P", 0.7556, 0.3288, 0.3373], ["O", 0.6948, 0.6089, 0.4396], ["O", 0.0161, 0.224, 0.7402], ["O", 0.9746, 0.9385, 0.373], ["O", 0.3157, 0.9555, 0.4959], ["O", 0.445, 0.6381, 0.5509], ["O", 0.4781, 0.116, 0.6528], ["O", 0.6031, 0.7229, 0.8953], ["B", 0.3329, 0.6366, 0.4524], ["O", 0.9901, 0.5822, 0.6649], ["O", 0.0995, 0.2771, 0.4977], ["O", 0.7789, 0.2529, 0.4438], ["O", 0.3181, 0.4086, 0.2929], ["O", 0.9126, 0.1927, 0.384], ["O", 0.8655, 0.5193, 0.2249], ["B", 0.7599, 0.3238, 0.6064], ["B", 0.689, 0.8575, 0.8762], ["O", 0.441, 0.3622, 0.6733], ["O", 0.2676, 0.5206, 0.4851], ["B", 0.5076, 0.5436, 0.7717], ["O", 0.9852, 0.7278, 0.3582], ["P", 0.3576, 0.303, 0.32], ["B", 0.8594, 0.2092, 0.5668], ["O", 0.1077, 0.2735, 0.2351], ["O", 0.6359, 0.9648, 0.4917], ["O", 0.263, 0.6382, 0.7013], ["O", 0.8103, 0.552, 0.7597], ["O", 0.9949, 0.2372, 0.5754], ["O", 0.6455, 0.3753, 0.4443], ["O", 0.7744, 0.9782, 0.8992], ["P", 0.4717, 0.3093, 0.7233], ["B", 0.1607, 0.3779, 0.4607], ["O", 0.863, 0.9596, 0.7386], ["B", 0.4923, 0.9331, 0.7164], ["O", 0.4177, 0.3796, 0.37], ["O", 0.0045, 0.9964, 0.2103], ["H", 0.0266, 0.0867, 0.2246], ["H", 0.8161, 0.5199, 0.196], ["H", 0.573, 0.5778, 0.2631], ["H", 0.1288, 0.5575, 0.2693], ["H", 0.9772, 0.9562, 0.8456], ["H", 0.9852, 0.7742, 0.8911], ["H", 0.9196, 0.8413, 0.9238], ["H", 0.8335, 0.0516, 0.8767]]}, "definitions": "The barrier for holes is the channel's valence edge less the insulator's, and that for electrons is the insulator's conduction edge less the channel's. By our own rule, the glass's valence edge passes over one filled level for every 20 anions, which in oxides usually puts it 0.2 to 0.7 eV under the highest, and with nitrogen can put it further. Its conduction edge passes over up to as many empty levels that are spread over fewer than ten atoms.", "run_times": ["r²SCAN and HSE06 on the channel in our DFT code, 2 runs (3 to 12 atoms): 22 to 28 s each on 16 vCPUs (AMD EPYC, Intel Xeon).", "melt, quench and vibrations of the glass with PET-MAD, 6 runs (124 atoms): 1,064 to 1,942 s each on 4 vCPUs (Intel Xeon).", "r²SCAN relaxation of the glass in our DFT code, 6 runs (124 atoms): 402 to 714 s each on 16 vCPUs (AMD EPYC).", "levels of the glass in our DFT code, once with HSE06 and twice with dielectric-dependent PBE0, 6 runs (124 atoms): 261 to 465 s each on 16 vCPUs (AMD EPYC, Intel Xeon).", "melt and quench of the film with PET-MAD, 16 runs (147 atoms): 931 to 3,254 s each on 4 vCPUs (AMD EPYC, Intel Xeon).", "relaxation of the sheet on the film with PET-MAD and D3, 16 runs (183 atoms): 341 to 824 s each on 4 vCPUs (AMD EPYC, Intel Xeon).", "r²SCAN+rVV10 relaxation of the stack in our DFT code, 16 runs (183 atoms): 63 to 159 s each on 16 vCPUs (AMD EPYC)."]}